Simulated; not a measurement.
{"formula": "Bi", "space_group": "Cmmm", "property": "relaxed structure and formation energy", "method": {"name": "r²SCAN+rVV10", "program": "dft", "known_error": "On elements in our tests, it missed measured volumes by 1.5% on average. Its competing phases and elements may have used any of our builds. Put on one zero, their energies agreed within 0.13 meV per atom in nine of ten, but about one magnetic run in fifty ended in another state."}, "notes": ["The hull is built from a list of measured and predicted phases of these elements, in the same method. Most of those were relaxed by a learned potential and then loosely by DFT, which in a few left the potential's cell as it was.", "Without spin–orbit coupling, which lowers free atoms of Tl, Pb, Bi and Po, the cohesive energy is too high.", "The states at the Fermi level are averaged over about 0.1 eV.", "A label such as Bi1 counts that element's sites, in the structure's order.", "The formation energy is relative to rhombohedral Bi."], "values": {"formation_energy_eV_per_atom": 0.052, "energy_above_hull_meV_per_atom": 53, "cohesive_energy_eV_per_atom": 2.49, "band_gap_eV": 0.0, "states_at_fermi_level_per_eV_per_atom": 0.49, "unenhanced_sommerfeld_coefficient_mJ_per_K2_per_mol_of_atoms": 1.15, "density_g_per_cm3": 10.19, "volume_Å3_per_atom": 34.04, "magnetic_order": "none", "formation_energy_with_spin_orbit_eV_per_atom": 0.062, "band_gap_with_spin_orbit_eV": 0.0, "states_at_fermi_level_with_spin_orbit_per_eV_per_atom": 0.5, "dimensions_of_bonding": 3, "is_polar": false, "nearest_neighbours_Å": {"Bi–Bi": 3.11}, "neighbours": {"Bi1": "6 Bi (1 at 3.11, 4 at 3.23 and 1 at 3.41 Å) [octahedron]", "Bi2": "6 Bi at 3.14 to 3.39 Å [octahedron]"}}, "measured": ["Measured on Bi (R-3m): Sommerfeld coefficient 0.008 mJ/(K²·mol of atoms).", "Measured on Bi (phase not stated): band gap 0.8 eV (monolayer, planar honeycomb bonded to SiC(0001), topologically nontrivial gap).", "Measured on Bi (rhombohedral, R-3m): cohesive energy 2.18 eV per atom.", "Measured on Bi (R-3m): cohesive energy 2.18 eV per atom (0 K).", "Measured on Bi (R-3m): cohesive energy 2.15 eV per atom.", "Measured on Bi (phase not stated): density 9.8 g/cm³ (solid phase).", "Measured on Bi (rhombohedral, R-3m): density 9.8 g/cm³ (298 K).", "Measured on Bi (R-3m): volume 35.38 Å³/atom (diffraction).", "Measured on Bi (R-3m): volume 35.39 Å³/atom (diffraction)."], "structure": {"cell": {"a": 4.571, "b": 13.702, "c": 6.522}, "sites": [["Bi", "4k", 0, 0, 0.2384], ["Bi", "8n", 0, 0.3339, 0.2596]], "relaxed_in": "r²SCAN+rVV10", "before_relaxation": {"source": "a calculated one from the Open Quantum Materials Database", "space_group": "C2/m", "cell": {"a": 14.067, "b": 4.597, "c": 6.273, "beta": 98.47}, "sites": [["Bi", "4i", 0.0318, 0, 0.2545], ["Bi", "4i", 0.2992, 0, 0.7293], ["Bi", "4i", 0.3645, 0, 0.2273]]}}, "notes_on_the_results": {"notes": ["DFT reaches this structure both by itself and after a learned potential has taken the relaxation's first steps. No distortion of lower symmetry was looked for, except any that an order of spins or orbitals brings, so the crystal may be unstable against one.", "The values with spin–orbit coupling rest on a further run, with no atom moved. All the others leave it out. The coupling's change in the states at the Fermi level is only rough, above all near a band's edge, since its tetrahedra aren't corrected for the bands' curvature.", "The crystal's relaxation began in space group C2/m with 6 atoms in the primitive cell, and ended within 0.03 Å of the higher symmetry of space group Cmmm.", "The crystal lies 53 meV per atom above another structure of this formula, a measured one (COD 9009658) in space group R-3m. That structure has a formation energy of 0.000 eV per atom and 35.3 Å³ per atom, and is listed with 2 atoms in its primitive cell. On its own mesh of k-points, that structure's gap is zero in r²SCAN+rVV10.", "No moments survive from a start with parallel spins."]}, "run_times": {"relaxation_and_ground_state": ["The learned potential PET-MAD, first guess at the structure, which DFT may not use (6 atoms): 14 s on 4 vCPUs (AMD EPYC).", "r²SCAN+rVV10 single point, 2 runs (6 atoms, 50 k-points, spin-polarised): 10 to 11 s each on 4 vCPUs (AMD EPYC).", "r²SCAN+rVV10 single point (6 atoms, 480 k-points): 9 s on 16 vCPUs (AMD EPYC).", "r²SCAN+rVV10 relaxation, 5 runs (6 atoms): from 9 s (80 k-points, 6 steps) to 36 s (432 k-points, 14 steps) on 16 vCPUs (AMD EPYC), summing to 1.9 min.", "r²SCAN+rVV10 relaxation (6 atoms, 72 k-points, 8 steps): 17 s on 4 vCPUs (AMD EPYC).", "r²SCAN+rVV10 single point with band energies (6 atoms, 216 k-points, bands at 316 k-points): 9 s on 16 vCPUs (AMD EPYC).", "r²SCAN+rVV10 single point with density of states (6 atoms, 135 k-points, 1,080-point k-mesh for the density of states): 8 s on 16 vCPUs (Intel Xeon).", "r²SCAN+rVV10+SOC single point with density of states (6 atoms, 135 k-points, 1,080-point k-mesh for the density of states): 20 s on 16 vCPUs (AMD EPYC).", "Together these used 46 vCPU-minutes."]}}